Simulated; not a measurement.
{"formula": "AgCuSnTe3", "space_group": "P2_1/m", "property": "Mössbauer parameters", "of": {"nucleus": "119Sn"}, "method": {"name": "r²SCAN+rVV10", "program": "dft", "known_error": "In our tests its isomer shifts missed 27 measured ones by 0.12 mm/s on average, and its splittings were typically a quarter off, and too large for tin(II)."}, "notes": ["The parameters are for atoms at rest. Velocities are for the γ ray of 23.87 keV. The splitting has the sign of eQVzz, for the excited level's tabulated quadrupole moment Q of −132 mb (Stone, IAEA, INDC(NDS)-0833, 2021).", "The isomer shift is against CaSnO₃ or SnO₂, from the density at the nucleus by a straight line that is fitted to the measured shifts of 27 sites. How well it ranks similar crystals hasn't been tested.", "Spin–orbit coupling is left out, which can move the gradients at and beside Sn and Te. In our tests it moved some heavy elements' by next to nothing, and Bi's in Bi₂Se₃ by over half.", "Where the asymmetry is near 1, the signs and Vzz's axis say little."], "structure": {"cell": {"a": 8.3, "b": 4.295, "c": 8.791, "beta": 85.86}, "sites": [["Ag", "2e", 0.1413, 0.25, 0.3345], ["Cu", "2e", 0.5786, 0.25, 0.9912], ["Sn", "2e", 0.6427, 0.25, 0.3208], ["Te", "2e", 0.0969, 0.25, 0.6611], ["Te", "2e", 0.2484, 0.25, 1.0138], ["Te", "2e", 0.6167, 0.25, 0.6632]], "relaxed_in": "r²SCAN+rVV10", "starting_structure": "a calculated one from the Alexandria database"}, "values": {"sites": {"Sn": {"isomer_shift_mm_per_s": 2.92, "quadrupole_splitting_mm_per_s": 0.21, "Vzz_1e21_V_per_m2": -2.18, "asymmetry": 0.94, "Vzz_axis": "at 50° to its shortest bond (to Cu)"}}}, "ground_state": {"method": "r²SCAN+rVV10", "program": "dft", "energy_above_hull_meV_per_atom": 84, "magnetic_order": "none"}, "notes_on_the_results": {"notes": ["At Sn, a coarser mesh of k-points changes the quadrupole splitting by 0.01 mm/s.", "By Löwdin's projections, Sn's valence shell holds 1.75 s and 2.14 p electrons, of which the p orbital along the axis of Vzz holds 0.73 electrons, and the two across it 0.71 each on average. These counts move charge from anions to cations, so they compare only between sites with like neighbours, and to about 0.03 electron. In our tests an imbalance of under 0.2 electron followed the gradient poorly. In a few test crystals an s electron was worth about +3.6 mm/s of shift, and a p electron −0.4."]}, "run_times": {"this_property": ["r²SCAN+rVV10 single point with electric field gradients, 2 runs (12 atoms): 16 s (300 k-points) and 29 s (660 k-points) on 16 vCPUs (AMD EPYC).", "r²SCAN+rVV10 single point (12 atoms, 300 k-points): 24 s on 16 vCPUs (AMD EPYC).", "Together these used 18 vCPU-minutes."]}}